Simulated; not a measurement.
{"formula": "RhSb3", "space_group": "Im-3", "property": "the gap and the moments in HISS, a hybrid with two range separations", "method": {"name": "a middle-range hybrid, starting from the crystal as relaxed in r²SCAN", "program": "dft", "run_in": "HISS", "in_general": "HISS has exact exchange only at middle range (Lucero et al., 2012). Spin–orbit coupling and zero-point motion are left out. Allowing for those, in our tests it usually beat HSE06 in main-group semiconductors above 1.5 eV (tetrahedral ones mostly within 0.3), copper and silver halides, and wide-gap ionic crystals, though there it stays too narrow. Narrower gaps were too wide, and transition-metal oxides' by up to 3 eV. The DFT code gives the levels and the moments, and our own scripts find the band edges among them.", "caveats": ["The authors of HISS fitted its three parameters partly to the band gaps of a small set of solids, and this crystal may have been among them."]}, "notes": ["The DFT code calculated the crystal as relaxed in r²SCAN, with no atom moved, in HISS, which has exact exchange only at middle range, on PBE: at most 36%, where two electrons are 0.8 Å apart, and none where they meet or are far apart."], "values": {"band_gap_by_HISS_in_eV": 0.34, "excess_of_the_least_direct_gap_over_the_band_gap_by_HISS_in_eV": 0}, "structure": {"cell": {"a": 9.312}, "sites": [["Rh", "8c", 0.25, 0.25, 0.25], ["Sb", "24g", 0, 0.1543, 0.3397]], "relaxed_in": "r²SCAN", "starting_structure": "a measured one from the Crystallography Open Database"}, "notes_on_the_results": {"notes": ["Band gap (HISS): 0.34 eV, direct, at Γ.", "Band gap (r²SCAN): none, or under 0.05 eV, as the valence and conduction bands touch or nearly do. The density of states at the Fermi level, averaged over about 0.1 eV, is under 0.02 per eV per atom."]}, "run_times": {"this_calculation": ["HISS single point with band energies, 4 runs (16 atoms, 32 k-points): from 66 s (bands at 2 k-points) to 1.7 min (bands at 1 k-point) on 16 vCPUs, summing to 5.3 min."]}}